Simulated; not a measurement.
{"formula": "W2Mo3", "space_group": "I4/mmm", "property": "optical response and colour of a metal", "method": {"name": "r²SCAN", "program": "dft", "known_error": "In our tests on 21 metals, its reflectance near 633 nm missed the measured one by 4 percentage points in the median, but by 19 to 28 in copper, TiN and AuAl₂, and in an earlier test by 38 in VN."}, "notes": ["The spectrum is that of independent particles, without local fields or spin–orbit coupling. The free electrons' damping isn't calculated, but taken as 0.1 eV. The transitions between bands are smeared by 0.1 eV, and their lifetimes, which would smooth peaks and dips, are left out.", "A reflectance is a flat surface's at normal incidence, and the colour is that of its mirror reflection in daylight. They and ε are means over polarisations. The film is free-standing and has that mean ε, and the sunlight is AM1.5G. The sphere is far smaller than the wavelength, and a value for a range is a mean over photon energy.", "The lowest plasmon is taken as the first energy at which ε₁ rises through zero with an ε₂ under 2, or under 5 if that zero is sharp. The strongest peak of energy loss can lie far higher. Over 8 eV ε₁ often grazes zero, so the plasmon can be many eV wide, and another zero could have counted. Its energy hasn't been tested against measurement."], "structure": {"cell": {"a": 3.158, "c": 15.782}, "sites": [["W", "4e", 0, 0, 0.3998], ["Mo", "2a", 0, 0, 0], ["Mo", "4e", 0, 0, 0.2]], "relaxed_in": "r²SCAN", "starting_structure": "a calculated one from the Alexandria database"}, "values": {"unscreened_plasma_energy_of_free_electrons_eV": 7.8, "least_unscreened_plasma_energy_over_polarisations_eV": 7.66, "polarisation_of_plasmon_and_onset": "none, as they are those of the mean ε", "lowest_plasmon_eV": 10.62, "interband_onset_eV": null, "reflectance_percent": {"450 nm": 58, "550 nm": 56, "633 nm": 58, "650 nm": 58}, "permittivity_at_633_nm": {"ε1": 3.6, "ε2": 30}, "interband_ε2": {"0.5 eV": 19, "0.75 eV": 23, "1 eV": 20, "1.25 eV": 18, "1.5 eV": 20, "2 eV": 28, "3 eV": 24, "5 eV": 27}, "colour_CIELAB": {"L*": 80, "a*": 2, "b*": -1, "C*": 2}, "sunlight_absorbed_by_an_opaque_piece_percent": 36, "daylight_through_a_10_nm_film_percent": 16, "width_of_hyperbolic_range_eV": 0.0, "absorption_of_a_small_sphere_in_water_um2_per_um3": {"400 to 700 nm": 9.2, "700 to 1350 nm": 5.0}, "mean_interband_ε2_from_800_to_2500_nm": 20}, "ground_state": {"method": "r²SCAN", "program": "dft", "energy_above_hull_meV_per_atom": 4, "magnetic_order": "none"}, "notes_on_the_results": {"notes": ["The free electrons' plasma energy is 7.80 eV (7.9 across c and 7.7 along c). The mean ε₁ first rises through zero at 1.48 eV, but with an ε₂ of 21 that is too damped to count as a plasmon. The lowest zero that is sharp, or has little loss, is the plasmon at 10.62 eV.", "Up to 8 eV, the mean ε₂ of the transitions between bands has local peaks of 29 at 1.9 eV and 28 at 4.9 eV. It is already over 1 at 0.3 eV, the lowest energy that is looked at, so no onset is given. A clear window, in which it stays under 1 just above the plasmon, is looked for only where the plasmon lies under 5 eV.", "Between 0.5 and 5 eV, a small sphere of it in water absorbs with its most prominent peak at 1.43 eV, where its cross-section for each volume is 7.5 μm² per μm³ and ε is −3.3 + 20i for the polarisation that absorbs most. By 5 eV that cross-section has risen further, to 19. The sphere's plasmon needs ε₁ near −3.5 and a small ε₂.", "From 3.33 eV to 3.47 eV, ε₁ is negative for one polarisation and positive for another. But to count as hyperbolic it has to be larger in size than ε₂ in both, and no such range is 0.05 eV wide. Within that stretch it comes nearest at 3.42 eV, where ε is 0.59 + 20i across c and −0.67 + 20i along c."]}, "run_times": {"this_property": ["r²SCAN single point with independent-particle optics (5 atoms, 800 k-points, 50 empty bands): 14 min on 4 vCPUs (AMD EPYC)."]}}